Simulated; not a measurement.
{"material": "amorphous Ti₅₃Ta₃₆Al₁₁ oxide", "family": "amorphous high-κ oxides", "design": {"base": "Ti", "second": "Ta", "second_percent": 36, "third": "Al", "third_percent": 11, "fourth": null, "fourth_percent": 0, "nitrogen": 0}, "nominal_atomic_percent": {"Al": 3.52, "O": 68.0, "Ta": 11.52, "Ti": 16.96}, "method": "The learned potential PET-MAD-S 1.6 cooled 6 melts of about 100 atoms (starting temperature 3700 to 4200 K) at 82 to 93 K/ps, with its pressure corrected to DFT's, to 45% of their starting temperature, and then to 300 K in a few ps. r²SCAN+rVV10 then relaxed each glass's atoms and volume at 0 K. Springs kept the hot anions from pairing. So fast a quench leaves more disorder than a real glass has, and the composition may really crystallise or unmix. VASP then calculated the cells in r²SCAN+rVV10 at one k-point, without spin. A cell counts as relaxed if no force is over 0.15 eV/Å. A learned potential proposes how the ions follow a strain or a field, and directions in which it slides are pinned. That can leave one cell's modulus a fifth too high. The moduli are Voigt's averages, an upper bound. Neighbours are counted within 1.32 times the cation's usual distance to its three nearest anions, and their means are over the cations. The mean bond length averages each kind of bond's median. The formation energy is from the elements' crystals and molecules, whose runs had their own cutoff and k-meshes, with no correction. The electrons' responses are plain r²SCAN's. The spectrum is of independent electrons on a finer mesh, with the empty bands raised by HSE06's shift. Tauc's line is fitted where α is 30,000 to 200,000 per cm, and no gap is given where it ends well below the cells' lowest transitions. The index is at 633 nm, from ε∞ in a finite field, with that spectrum's dispersion.", "check_against_measurements": {"summary": "Against measurements on dense films and bulk glasses of oxides and oxynitrides, this method's mean error, and its root-mean-square error in a change, were: density 1% low and 5% (45 cases); Young's modulus 18% low and 21% (29 cases); index 1% high and 3% (34 cases); dielectric constant κ 3% low and 37% (76 cases); Tauc gap 13% low and 23% (31 cases, and 1 with no value). Over amorphous materials of all sorts, they were 1% high and 2% for 50 bond lengths, and 1% high and 13% for 53 coordination numbers. No formation energy or thermal conductivity was compared.", "properties": {"density": {"bar": "met", "least_change_taken_as_resolved": "12%"}, "Young's modulus": {"bar": "missed, with an error in a change of 21% (23% among films), against a bar of 11% and 64% for predicting no change", "least_change_taken_as_resolved": "26%"}, "refractive index": {"bar": "missed, with an error in a change of 4.1% among films, against a bar of 3.5% and 19% for predicting no change", "least_change_taken_as_resolved": "7%"}, "dielectric constant κ": {"bar": "missed, with an error in a change of 37% (45% among films), against a bar of 15% and 90% for predicting no change", "least_change_taken_as_resolved": "57%"}, "Tauc gap": {"bar": "missed, with an error in a change of 23%, against a bar of 9% and 39% for predicting no change", "least_change_taken_as_resolved": "26%"}, "mean bond length": {"bar": "missed, with an error in a change of 2.7% among films, against a bar of 2% and 22% for predicting no change", "least_change_taken_as_resolved": "4%"}, "mean coordination number": {"bar": "missed, with an error in a change of 13% (15% among films), against a bar of 10% and 69% for predicting no change", "least_change_taken_as_resolved": "17%"}}}, "density_g_per_cm3": {"mean": 5.371, "standard_error": 0.081, "cells": 6}, "youngs_modulus_gpa": {"mean": 97.242, "standard_error": 5.503, "cells": 6}, "refractive_index": {"mean": 2.168, "standard_error": 0.025, "cells": 4}, "static_dielectric_constant": {"mean": 19.135, "standard_error": 1.277, "cells": 4}, "tauc_gap_ev": {"mean": 4.302, "standard_error": 0.094, "cells": 4}, "mean_coordination": {"mean": 5.365, "standard_error": 0.059, "cells": 6}, "mean_bond_length_angstrom": {"mean": 1.923, "standard_error": 0.007, "cells": 6}, "formation_energy_ev_per_atom": {"mean": -3.167, "standard_error": 0.003, "cells": 6}, "reuss_lower_bound_on_youngs_modulus_gpa": 88.314, "neighbours": {"Al": {"O": {"number": 4.476, "median_distance_angstrom": 1.793}}, "O": {"Al": {"number": 0.23, "median_distance_angstrom": 1.793}, "Ta": {"number": 1.0, "median_distance_angstrom": 1.97}, "Ti": {"number": 1.294, "median_distance_angstrom": 1.909}}, "Ta": {"O": {"number": 5.913, "median_distance_angstrom": 1.97}}, "Ti": {"O": {"number": 5.176, "median_distance_angstrom": 1.909}}}, "spectrum": {"note": "Near and below the gap it includes the defect states that so fast a quench leaves.", "photon_energy_ev": [3.3, 3.8, 4.3, 4.8, 5.3, 5.8, 6.3, 6.8, 7.3], "epsilon_2": [0.0, 0.0, 0.05, 0.867, 3.028, 4.708, 5.497, 5.503, 5.382]}, "notes_on_the_results": {"remarks": ["HSE06's highest filled and lowest empty levels at Γ, which may be a defect's, lie 4.34, 4.24, 4.24, 4.35 eV apart in the cells. It puts the six levels on each side of the gap 1.19 eV further apart, on average, than r²SCAN does.", "Tauc's line is fitted to the cells' mean r²SCAN spectrum of independent electrons, raised by that much, where α is 30,000 to 200,000 cm⁻¹. α first reaches 10,000 cm⁻¹ at 4.40 eV and 100,000 cm⁻¹ at 4.90 eV.", "The cells' own indices are 2.098, 2.219, 2.185, 2.168, and those cells' mean density is 5.361 g/cm³."]}, "run_times": ["melt and quench on the learned potential PET-MAD-S 1.6 (with VASP's single points, to correct its pressure), 6 runs (97 to 103 atoms): 8,262 to 13,838 s each on 4 vCPUs (AMD EPYC).", "r²SCAN+rVV10 relaxation in VASP, 6 runs (97 to 103 atoms): 990 to 4,121 s each on 16 vCPUs (AMD EPYC, Intel Xeon).", "r²SCAN response to a field in VASP, 4 runs (97 to 103 atoms): 1,001 to 2,909 s each on 16 vCPUs (AMD EPYC, Intel Xeon).", "r²SCAN+rVV10 force constants in VASP, 4 runs (97 to 103 atoms): 676 to 1,886 s each on 16 vCPUs (AMD EPYC, Intel Xeon).", "r²SCAN+rVV10 elastic constants in VASP, 6 runs (97 to 103 atoms): 879 to 1,834 s each on 16 vCPUs (AMD EPYC, Intel Xeon).", "HSE06 levels in VASP, 4 runs (97 to 103 atoms): 216 to 411 s each on 16 vCPUs (AMD EPYC, Intel Xeon).", "r²SCAN optical spectrum in VASP, 4 runs (97 to 103 atoms): 844 to 1,207 s each on 16 vCPUs (AMD EPYC)."]}